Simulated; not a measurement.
{"formula": "CdZnTe2", "space_group": "Cm", "property": "band gap under pressure", "method": {"name": "r²SCAN+rVV10, from cells of slightly less and more volume with the shape and atoms relaxed, at 0 K", "program": "dft", "known_error": "In our tests of r²SCAN on nine mostly stiff crystals without moments, the gap's dE/d ln V was on average 1.0 eV from the measured one and its dE/dP 7 meV per GPa, though a soft crystal's error per GPa can be many times that."}, "notes": ["The slopes leave out spin–orbit coupling, which can change them.", "The remaining notes are on the crystal's structure and ground state.", "The gap in r²SCAN+rVV10 is typically 20 to 30% too narrow, by our tests.", "With spin–orbit coupling a gap in r²SCAN+rVV10 is usually too narrow, so it needn't be nearer the real one than the gap without."], "values": {"gap_slope_with_pressure_meV_per_GPa": 80.7, "gap_slope_with_log_volume_eV": -3.8, "least_direct_gap_slope_with_log_volume_eV": -3.8, "hydrostatic_bulk_modulus_GPa": 47.1}, "structure": {"cell": {"a": 14.74, "b": 4.433, "c": 7.747, "beta": 99.74}, "sites": [["Cd", "2a", 0, 0, 0], ["Cd", "2a", 0.2449, 0, 0.7371], ["Zn", "2a", 0.4938, 0, 0.4858], ["Zn", "2a", 0.7488, 0, 0.2468], ["Te", "2a", 0.1938, 0, 0.0712], ["Te", "2a", 0.4383, 0, 0.7911], ["Te", "2a", 0.6753, 0, 0.5347], ["Te", "2a", 0.9306, 0, 0.3174]], "relaxed_in": "r²SCAN+rVV10", "starting_structure": "a calculated one from the Alexandria database"}, "ground_state": {"method": "r²SCAN+rVV10", "program": "dft", "energy_above_hull_meV_per_atom": 8, "band_gap_eV": 1.4, "band_gap_with_spin_orbit_eV": 1.15, "magnetic_order": "none"}, "notes_on_the_results": {"notes": ["With 2% less and more volume (steps of 0.02 in ln V), and the shape and atoms relaxed, the pressure changes by +0.98 and −0.90 GPa, which is a bulk modulus of 47.1 GPa. Each 1% of volume changes a by 0.33%, b by 0.36% and c by 0.31%, and the angles too.", "The r²SCAN+rVV10 gap changes by +76 meV when squeezed and by −76 meV when stretched, so dE/d ln V is −3.80 eV and dE/dP is 80.7 meV per GPa.", "The gap stays direct, so the least direct gap has nearly the same slope."]}, "run_times": {"this_property": ["r²SCAN+rVV10 relaxation in a fixed cell, 7 runs (8 atoms, 160 k-points): from 8 s (1 step) to 21 s (4 steps) on 16 vCPUs (AMD EPYC), summing to 1.8 min.", "r²SCAN+rVV10 single point with band energies, 3 runs (8 atoms, 36 k-points, bands at 44 k-points): 19 s each on 4 vCPUs (AMD EPYC), summing to 57 s.", "Together these used 33 vCPU-minutes."]}}